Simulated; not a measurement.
{"formula": "Zr10Ga6N", "space_group": "P-31m", "property": "surface energy and work function", "of": {"face": "(1 0 -1 0)", "termination": "2 Ga, with 2 Zr at 0.45 Å beneath it as cut"}, "method": {"name": "r²SCAN on a slab", "program": "dft", "known_error": "In our r²SCAN tests, work functions were 0.2 eV too low on average and up to 0.7 (37 faces of 16 crystals), and five elements' mean surface energies within 21% of measurement; compounds' are untested."}, "notes": ["The surface stress is rough: in our test on one face of a metal, it went from 0.8 to 1.9 N/m with the mesh and the thickness.", "The slab is bare and stoichiometric. A learned potential (PET-OMat) chose its cut and starting positions, from which r²SCAN relaxed it. A reconstruction may have been missed, and no other thickness was tried."], "values": {"surface_energy_J_per_m2": 1.81, "work_function_eV": 4.59, "tensile_surface_stress_averaged_over_directions_N_per_m": 2.5, "outer_atoms_move_out_from_slab_middle_A": {"Ga": -0.01}}, "structure": {"cell": {"a": 8.08, "c": 5.714}, "sites": [["Zr", "2c", "1/3", "2/3", 0], ["Zr", "2d", "1/3", "2/3", 0.5], ["Zr", "6k", 0.2333, 0, 0.2387], ["Ga", "6k", 0.3972, 0, 0.7453], ["N", "1a", 0, 0, 0]], "relaxed_in": "r²SCAN", "starting_structure": "a guess, made by putting other elements into another crystal's structure, and relaxing or resizing it with learned potentials", "slab": {"atoms": 34, "thickness_A": 14.0, "surface_cell": {"a": 5.71, "b": 8.08, "gamma": 90.0}}}, "ground_state": {"method": "r²SCAN", "program": "dft", "energy_above_hull_meV_per_atom": 7, "magnetic_order": "none"}, "notes_on_the_results": {"notes": ["The cut breaks 26.0 Zr–Ga (2.85 to 2.99 Å) and 17.3 Zr–Zr (3.46 to 3.51 Å) bonds per nm², besides 4.3 Ga–Ga (3.26 Å) contacts, for the two new faces together."]}, "run_times": {"this_property": ["The learned potential PET-OMat, first guess at the structure, which DFT may not use (17 atoms): 8 s on 4 vCPUs (AMD EPYC).", "The learned potential PET-OMat, screening and relaxations of candidate slabs, 4 runs (at most 112 atoms): from 59 s (1 face) to 5.2 min (13 faces) on 16 vCPUs, summing to 9.3 min.", "r²SCAN relaxation in a fixed cell, 5 runs (cell with vacuum): from 43 s (34 atoms, 25 k-points, 5 steps) to 2.7 min (51 atoms, 20 k-points, 7 steps) on 16 vCPUs (Intel Xeon), summing to 8.2 min.", "r²SCAN single point, 9 runs: from 24 s (17 atoms, 588 k-points) to 2.6 min (51 atoms, 42 k-points, cell with vacuum) on 16 vCPUs, summing to 12 min.", "Together these used 7.9 vCPU-hours.", "These runs were for 5 cuts of its faces together."]}}